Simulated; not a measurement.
{"formula": "Fe3O3(PO4)", "space_group": "R3m", "property": "surface energy and band edges", "of": {"face": "(1 0 -1 1)", "terminations": ["O, with FeO at 0.40 Å beneath it as cut", "2 O, with 2 Fe at 0.73 Å beneath it as cut"]}, "method": {"name": "r²SCAN+U (U = 2.5 eV on Fe) on a slab", "program": "dft"}, "notes": ["The cut breaks 15.3 Fe–O (1.93 to 2.18 Å) bonds per nm², for the two new faces together.", "The slab's two sides differ, so its energy and stress are their means, and any pair of numbers is in the order of the terminations.", "With a U, the d or f electrons at a face may have several states, and no other was sought.", "The slab is bare and stoichiometric. A learned potential (PET-OMat) chose its cut and starting positions, from which r²SCAN+U relaxed it, with its middle held.", "The remaining notes are on the crystal's structure and ground state.", "In our tests on oxides, the gap in r²SCAN with a U missed measured ones by 0.5 eV on average, and was about as often too wide as too narrow.", "r²SCAN+U can choose the wrong magnetic order, or give one to a crystal that really has none."], "caution": "Some of these results are doubtful; see the notes after them.", "values": {"mean_surface_energy_J_per_m2": null, "ionisation_energy_eV": null, "electron_affinity_eV": null}, "structure": {"cell": {"a": 8.03, "c": 6.871}, "sites": [["Fe", "9b", 0.1298, 0.8702, 0], ["P", "3a", 0, 0, 0.5922], ["O", "3a", 0, 0, 0.8223], ["O", "9b", 0.2066, 0.7934, 0.7745], ["O", "9b", 0.2283, 0.7717, 0.1966]], "relaxed_in": "r²SCAN+U (U = 2.5 eV on Fe)", "starting_structure": "a measured one from the Crystallography Open Database", "slab": {"atoms": 110, "thickness_A": 24.4, "surface_cell": {"a": 6.52, "b": 8.03, "gamma": 90.0}}}, "ground_state": {"method": "r²SCAN+U", "program": "dft", "energy_above_hull_meV_per_atom": 6, "magnetic_order": "antiferromagnetic"}, "notes_on_the_results": {"notes": ["The slab, or the cell that it's set against, may not have kept the crystal's state of spins and orbitals, since the slab has under a quarter of that cell's gap. So its figures are unreliable, and none is given as a value."], "on_the_method": {"known_error": "None applies, since it gives no value."}}, "run_times": {"this_property": ["The learned potential PET-OMat, first guess at the structure, which DFT may not use (22 atoms): 8 s on 4 vCPUs (AMD EPYC).", "The learned potential PET-OMat, screening and relaxations of candidate slabs, 6 runs: from 14 s (at most 96 atoms) to 7.2 min (at most 200 atoms, 7 faces) on 16 vCPUs, summing to 22 min.", "r²SCAN+U single point, 16 runs (spin-polarised): from 20 s (44 atoms, 32 k-points) to 14 min (176 atoms, 4 k-points, cell with vacuum) on 16 vCPUs (AMD EPYC), summing to 81 min.", "r²SCAN+U single point, 4 runs (22 atoms, spin-polarised): from 20 s (4×4×4 k-mesh) to 49 s (60 k-points) on 4 vCPUs (AMD EPYC), summing to 2.2 min.", "r²SCAN+U single point, 5 runs (spin-polarised, cell with vacuum): from 6.2 min (110 atoms, 63 k-points) to 39 min (176 atoms, 36 k-points) on 32 vCPUs (AMD EPYC), summing to 2.1 h.", "r²SCAN+U relaxation in a fixed cell, 4 runs (spin-polarised, cell with vacuum): from 97 s (66 atoms, 6 k-points, 6 steps) to 7.7 min (66 atoms, 30 k-points, 5 steps) on 16 vCPUs (AMD EPYC), summing to 17 min.", "r²SCAN+U relaxation in a fixed cell (110 atoms, 30 k-points, spin-polarised, cell with vacuum, 7 steps): 15 min on 32 vCPUs (AMD EPYC).", "HSE06 single point (22 atoms, 32 k-points, spin-polarised): 26 s on 16 vCPUs (AMD EPYC).", "r²SCAN+U single point with band energies (22 atoms, 32 k-points, bands at 1 k-point, spin-polarised): 17 s on 4 vCPUs (AMD EPYC).", "r²SCAN+U single point with band energies (110 atoms, 8 k-points, bands at 17 k-points, spin-polarised, cell with vacuum): 5.7 min on 16 vCPUs (AMD EPYC).", "HSE06 single point, unfinished, 2 runs (66 atoms, spin-polarised, cell with vacuum): 5.0 h (4 k-points) and 7.6 h (12 k-points) on 16 vCPUs (AMD EPYC).", "Together these used 311 vCPU-hours.", "These runs were for 6 cuts of its faces together."]}}